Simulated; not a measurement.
{"formula": "SrAu2Zn2", "space_group": "I4/mmm", "property": "electric field gradients and quadrupole couplings", "method": {"name": "r²SCAN", "program": "dft", "known_error": "These runs use's own PAW data, which differ from the ground state's."}, "notes": ["The gradients are for atoms at rest. Vzz is the tensor's principal value of largest size. A coupling is the size of eQVzz/h, for the isotope's tabulated quadrupole moment Q (Stone, IAEA, INDC(NDS)-0833, 2021).", "Spin–orbit coupling is left out, which can move the gradients at and beside Au. In our tests it moved some heavy elements' by next to nothing, and Bi's in Bi₂Se₃ by over half."], "caution": "Some of these results are doubtful; see the notes after them.", "structure": {"cell": {"a": 4.269, "c": 11.708}, "sites": [["Sr", "2a", 0, 0, 0], ["Au", "4e", 0, 0, 0.3794], ["Zn", "4d", 0, 0.5, 0.25]], "relaxed_in": "r²SCAN", "starting_structure": "a calculated one from the Open Quantum Materials Database"}, "values": {"sites": {"Sr": {"Vzz_1e21_V_per_m2": 3.59, "asymmetry": 0.0, "isotope": "87Sr", "quadrupole_coupling_size_MHz": 26.5, "highest_NQR_line_MHz": 4.42}, "Au": {"Vzz_1e21_V_per_m2": -13.3, "asymmetry": 0.0, "Vzz_axis": "along c (towards a neighbouring Au)", "isotope": "197Au", "quadrupole_coupling_size_MHz": 176, "highest_NQR_line_MHz": 87.8}, "Zn": {"Vzz_1e21_V_per_m2": -0.58, "asymmetry": 0.0, "isotope": "67Zn", "quadrupole_coupling_size_MHz": 1.72, "highest_NQR_line_MHz": 0.517}}}, "ground_state": {"method": "r²SCAN", "program": "dft", "energy_above_hull_meV_per_atom": 0, "magnetic_order": "none"}, "notes_on_the_results": {"notes": ["By Löwdin's projections in the DFT code, Au's d orbitals hold 9.75 electrons, and dxy + dx²−y² − (dxz + dyz)/2 − dz² is 0.00, with z along the axis of Vzz. These counts move charge from anions to cations, so they compare only between sites with like neighbours, and to about 0.03 electron. A positive imbalance makes Vzz more positive, but uneven p orbitals, which aren't counted, often outweigh it.", "The gradient at Au is less sure than the known error says. Those of linear gold(I) were 11 to 38% too small, and those of square-planar gold(III) up to 1.9 mm/s off, most of all where the measured one is near zero.", "At Sr and Zn, a coarser mesh of k-points may change the gradient by up to a quarter, or by 0.04 × 10²¹ V/m² where it is small."]}, "run_times": {"this_property": ["r²SCAN single point with electric field gradients (5 atoms, 4,000 k-points): 43 s on 4 vCPUs (Intel Xeon).", "r²SCAN single point with electric field gradients on a coarser k-mesh as a check (5 atoms, 1,728 k-points): 12 s on 4 vCPUs (Intel Xeon).", "r²SCAN single point (5 atoms, 864 k-points): 11 s on 4 vCPUs (AMD EPYC).", "Together these used 4.4 vCPU-minutes."]}}